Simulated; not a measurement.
{"formula": "YbCuAs2", "space_group": "P4/nmm", "property": "magnetic moments under pressure", "method": {"name": "r²SCAN, from cells of slightly less and more volume with the shape and atoms relaxed, at 0 K", "program": "dft", "known_error": "In our tests of r²SCAN on three strongly magnetic metals, the net moment's fall with pressure was within 12% of the measured one in two of them, but three times too small in YFe₂, and in 29 crystals whose d ln m/d ln V was 1 or more, another meta-GGA found no magnetic order in half, and typically differed by a factor of two in the rest."}, "notes": ["The values leave out spin–orbit coupling.", "The remaining notes are on the crystal's structure and ground state.", "r²SCAN binds trivalent Yb too weakly, by about 0.6 eV for each Yb atom beyond its usual error, and divalent YbCl₂ by 0.4, in our tests against measurement. It also puts Yb's filled 4f levels too high, which narrows the gap of a compound of divalent Yb or closes it."], "caution": "Some of these results are doubtful; see the notes after them.", "values": {"log_moment_slope_with_log_volume": null, "hydrostatic_bulk_modulus_GPa": 78.3}, "structure": {"origin_choice": 2, "cell": {"a": 3.899, "c": 9.726}, "sites": [["Yb", "2c", 0.25, 0.25, 0.2631], ["Cu", "2a", 0.75, 0.25, 0], ["As", "2b", 0.75, 0.25, 0.5], ["As", "2c", 0.25, 0.25, 0.846]], "relaxed_in": "r²SCAN", "starting_structure": "a calculated one from the Materials Project"}, "ground_state": {"method": "r²SCAN", "program": "dft", "energy_above_hull_meV_per_atom": 0, "magnetic_order": "antiferromagnetic", "kind_of_order_is_decided_in_this_method": false}, "notes_on_the_results": {"notes": ["With 2% less and more volume (steps of 0.02 in ln V), and the shape and atoms relaxed, in the same magnetic order, the pressure changes by +1.64 and −1.50 GPa, which is a bulk modulus of 78.3 GPa. Each 1% of volume changes a by 0.27% and c by 0.47%.", "The integral of the spin density's size, which is 0.06 μB per atom, changes by −0.12% when squeezed and by −0.85% when stretched. Those make no single slope, as where the spin state changes. The squeezed side alone gives a d ln m/d ln V of 0.06 and the stretched side −0.42, and neither counts as a result.", "A small strain leads to a lower energy, so the structure may be unstable, and these results are for it with its symmetry kept.", "The remaining notes are on the crystal's structure and ground state.", "The magnetic order is undecided, since the lowest states are too close to rank with confidence. Only some starts reach its moments, and DFT often gives such a metal moments that the real one lacks, so this one's may not be real.", "Spin–orbit coupling takes the ground state's density of states at the Fermi level from 0.79 to 1.12 per eV per atom. So large a change may come from a sharp peak, and is then unreliable.", "Spin–orbit coupling takes the ground state's largest spin moment from 0.21 to 0.13 μB."]}, "run_times": {"this_property": ["r²SCAN relaxation in a fixed cell, 5 runs (16 atoms, 324 k-points, spin-polarised): from 65 s (1 step) to 4.0 min (4 steps) on 16 vCPUs (AMD EPYC), summing to 12 min."]}}